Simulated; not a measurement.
{"formula": "ZnAlPS", "space_group": "R3m", "property": "dielectric response", "method": {"name": "r²SCAN perturbation theory, at 0 K", "program": "dft", "known_error": "In our tests against measurements, in r²SCAN, electronic permittivities of main-group and closed-shell compounds were typically 4% too high (65 crystals), and static ones under 20 were 4% off (85, mostly measured at room temperature)."}, "notes": ["The indices and the reflectance, at normal incidence, hold well below the gap and above the vibrations, and the polarisability is by Clausius and Mossotti's relation. A single permittivity is a mean over directions, and the single index and the reflectance follow from the mean electronic permittivity. The principal indices are listed lowest first, and the birefringence is their spread.", "Tensors have x along a and y in the plane of a and b, and a Born tensor is that of the atom at its site's listed position, with a row for each direction of the field.", "The listed frequencies are harmonic, at Γ and transverse, with each degenerate set given once. Stability away from Γ wasn't calculated.", "The static permittivity is for a cell that keeps its shape, so it leaves out any part from a piezoelectric strain.", "The remaining notes are on the crystal's structure and ground state.", "The gap in r²SCAN is typically 20 to 30% too narrow, by our tests."], "structure": {"cell": {"a": 3.847, "c": 18.768}, "sites": [["Zn", "3a", 0, 0, 0], ["Al", "3a", 0, 0, 0.4977], ["P", "3a", 0, 0, 0.1243], ["S", "3a", 0, 0, 0.6207]], "relaxed_in": "r²SCAN", "starting_structure": "a calculated one, made by putting other elements into a structure from the Materials Project or the Crystallography Open Database and relaxing it with the learned potential PET-OMat"}, "values": {"static_permittivity": 9.18, "electronic_permittivity": 6.34, "ionic_permittivity": 2.84, "refractive_index": 2.52, "principal_refractive_indices": [2.515, 2.515, 2.522], "birefringence": 0.007, "reflectance_below_the_gap": 0.186, "electronic_polarisability_Å3_per_formula_unit": 12.3, "static_permittivity_tensor": [[9.27, 0, 0], [0, 9.27, 0], [0, 0, 9.0]], "electronic_permittivity_tensor": [[6.32, 0, 0], [0, 6.32, 0], [0, 0, 6.36]], "born_charges_e": [{"site": "Zn", "mean": 1.94, "tensor": [[1.93, 0, 0], [0, 1.93, 0], [0, 0, 1.96]]}, {"site": "Al", "mean": 2.35, "tensor": [[2.33, 0, 0], [0, 2.33, 0], [0, 0, 2.39]]}, {"site": "P", "mean": -2.09, "tensor": [[-2.25, 0, 0], [0, -2.25, 0], [0, 0, -1.76]]}, {"site": "S", "mean": -2.2, "tensor": [[-2.01, 0, 0], [0, -2.01, 0], [0, 0, -2.58]]}], "infrared_active_frequencies_cm-1": [92, 245, 250, 361, 414, 456], "permittivity_that_each_adds": [0.1, 0.29, 1.13, 0.01, 0.58, 0.73], "other_optical_frequencies_cm-1": [], "highest_polar_longitudinal_frequency_cm-1": 498}, "ground_state": {"method": "r²SCAN", "program": "dft", "energy_above_hull_meV_per_atom": 0, "magnetic_order": "none"}, "notes_on_the_results": {"notes": ["Of the 2.84 that the ions add to the mean permittivity, 1.13 comes from the vibration at 250 cm⁻¹ (kinetic energy 74% S and 25% Zn), 0.73 from that at 456 cm⁻¹ (53% Al and 47% P) and 0.58 from that at 414 cm⁻¹ (67% Al and 24% S). The lowest vibration that adds 0.1 or more is at 92 cm⁻¹ (33% Zn, 33% P and 29% Al), and adds 0.10. The polar vibrations' mean frequency, weighted by what each adds and taken over inverse squares, is 261 cm⁻¹.", "The lowest optical vibration's kinetic energy is 33% Zn, 33% P and 29% Al, and the highest one's 53% Al and 47% P."]}, "run_times": {"this_property": ["r²SCAN DFPT Γ-point phonons, permittivity and Born charges with their ground state (4 atoms, 196 k-points, 256-point k-mesh for the field's response in a reduced basis): 3.6 min on 4 vCPUs (Intel Xeon)."]}}